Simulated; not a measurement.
{"film": "fluorosilicate glass (SiOF) with 7% F", "guest": "Ga", "charge": "+1", "method": "Plane-wave PAW DFT in our DFT code, at Γ, in fixed periodic cells with one added atom of the guest. Many starts were proposed by a learned potential, and r²SCAN found every structure here, with a cutoff of 330 eV, coarse grids and a held total spin. Energies are single points at those structures, with a free spin and the program's search for lower electronic states, in r²SCAN, r²SCAN+rVV10 and PBEsol at 570 eV, and in HSE06 and DD-PBE0 at 510 eV. (The cutoffs are smooth, and the program's warnings quote their upper ends, 10% higher.) Another method may prefer another site, spin or path than r²SCAN's. DD-PBE0 is PBE0 with 1/ε∞ of exact exchange, here 0.48. A full shell with a wide gap was tested for a magnetic state only in r²SCAN. There is no spin–orbit coupling, and no thermal or zero-point term. A cell's highest filled and lowest empty Kohn–Sham levels are given where they lie at the guest, shifted for its images, which can put them outside the gap.", "cells": "The film is modelled by 5 periodic cells, with no surface, which were chosen from 12 for a low energy and a wide gap. Each was built from chosen groups, with no dangling bond, by Wooten, Winer and Weaire's bond switching on our own rough springs, at a chosen 2.1 g/cm³, so its chemistry is assumed, and a deposited film has more defects. The learned potential PET-MAD-S 1.6 then relaxed each, with or without a brief anneal, and kept whichever of 50 or more local disturbances lowered it, and r²SCAN+rVV10 relaxed it to zero stress. This record uses 3 of them.", "check_against_measurements": "This film and charge haven't been checked. In the method's main check, which it missed, singly charged ions' barriers in SiO₂ and As₂Se₃ were about a quarter too low. Six looser comparisons were from 56% too low to 31% too high, and four disputed or doubtful measurements were missed by factors of 2 to 9.", "known_errors": "Cells' barriers scatter by a median 21% of their mean. A missed chain leaves a barrier too high, and a missed site too low. Searched twice as hard from another seed, 11 barriers under 2.8 eV moved by a mean of 7% (37% at worst). Higher ones are usually too high: 11 moved by a mean of 12% (39% at worst), mostly downwards. The RPA, at r²SCAN's structures, differed from 113 full shells' barriers by a mean of 4%, and VASP's r²SCAN from 14 barriers by 1%. In cells four times as large, 9 barriers at charge +1 moved by a mean of 1.4%, and 3 other saddles weren't found again. Real films have rarer and deeper traps, and other defects, than a few small cells do.", "film_alone": {"atoms_in_a_cell": {"Si": 36, "F": 8, "O": 68}, "density_g_per_cm3": 2.2, "r²SCAN_permittivity_at_Γ_as_a_median_of_three_cells": {"static": 3.58, "optical": 2.07}, "gap_at_Γ_eV": {"r²SCAN": 6.57, "r²SCAN+rVV10": 6.45, "PBEsol": 5.86, "HSE06": 7.68, "DD-PBE0": 10.86}}, "definitions": "A cell's barrier is the highest top on the lowest chain of hops found that takes the guest from its lowest site to a site at least 10 Å away, and counts from the lowest site. The search, in r²SCAN, pulled the guest from the low sites in many directions, ran elastic bands between some of them, converged the saddles that mattered, and relaxed to both sides of each. The other methods were run only at the first site and r²SCAN's one or two highest tops, so they can miss their own highest. It's that atom's own barrier, with no field and no other defect. The charge is the whole cell's, and the barrier has no correction for its images. The film's strain energy is that of its atoms as they stand, with the guest taken away, over the untouched film. Its lasting change compares the last site with the first, each emptied and relaxed. Two of the film's atoms count as bonded up to 0.33 Å over their covalent radii's sum, unless both are Si, Ge, B or P and they share two or more N, O or C neighbours. A bond is listed as broken or made only if their distance also changes by over 0.5 Å, and a metal's contacts with metals, Si or Ge aren't listed.", "this_charge's_mean_energy_over_the_stablest_at_mid-gap_eV": {"r²SCAN": 0.0, "HSE06": 0.0}, "mean_barrier_eV": {"r²SCAN": 0.81, "r²SCAN+rVV10": 0.79, "PBEsol": 0.66, "HSE06": 0.88, "DD-PBE0": 0.91}, "methods_spread_percent_of_r²SCAN's": 31, "methods_agree_on_the_cells'_order": true, "rates": {"about": "log₁₀ of the rate a second of such a move, from each method's mean barrier, with an assumed prefactor of 10¹³ a second, no field, and the film and the charge unchanged. An error of 0.2 eV is 1.5 powers of ten at 400 °C.", "100 °C": {"r²SCAN": 2.1, "r²SCAN+rVV10": 2.3, "PBEsol": 4.1, "HSE06": 1.1, "DD-PBE0": 0.7, "r²SCAN's_slowest_and_fastest_cells": [-0.3, 4.0]}, "400 °C": {"r²SCAN": 6.9, "r²SCAN+rVV10": 7.1, "PBEsol": 8.1, "HSE06": 6.4, "DD-PBE0": 6.2, "r²SCAN's_slowest_and_fastest_cells": [5.6, 8.0]}}, "by_cell": {"cell 1": {"search": "150 pulls and 5 bands met 24 sites and 9 converged saddles, in 4,695 force calls, of which the last 3,674 gained little or nothing.", "barrier_eV": {"r²SCAN": 0.98, "r²SCAN+rVV10": 0.96, "PBEsol": 0.82, "HSE06": 1.1, "DD-PBE0": 1.12}, "r²SCAN": {"lowest_site": {"film's_bonds_changed": "none", "neighbours_Å": "none (the nearest is F at 2.59)", "guest's_Bader_charge_e": 0.92, "cell's_moment_μB": 0, "lowest_empty_level": {"over_the_film's_valence_edge_eV": 4.57, "share_on_the_guest": 0.68}, "film's_strain_energy_eV": 0.28, "atoms_within_3.6_Å_of_the_guest_xyz": "F 0.77 0.37 -2.45; O -1.63 -1.25 -1.61; O -0.21 -2.72 -0.05; F 0.27 2.77 -0.37; O -1.98 0.28 2.34; Si -1.35 -2.82 -1.22; O -3.24 0.76 -1.16; O -0.64 -1.89 2.93"}, "highest_top": {"distance_from_the_lowest_site_Å": 8.4, "film's_bonds_changed_since_then": "none", "neighbours_Å": "O 2.37", "guest's_Bader_charge_e": 0.88, "cell's_moment_μB": 0, "highest_filled_level": {"over_the_film's_valence_edge_eV": -0.47, "share_on_the_guest": 0.55}, "lowest_empty_level": {"over_the_film's_valence_edge_eV": 4.41, "share_on_the_guest": 0.7}, "film's_strain_energy_eV": 0.81, "atoms_within_3.6_Å_of_the_guest_xyz": "O -1.68 -0.01 -1.67; F 1.06 2.13 -0.77; O -1.31 -2.10 -0.32; O -0.61 -1.61 2.11; O 1.60 -0.33 2.22; Si -2.04 -1.62 -1.69; Si -1.52 -2.61 1.22; Si 1.84 2.82 0.45; Si 0.76 -1.50 2.97; Si 3.02 0.17 1.61; O 2.81 1.69 1.08; O 3.39 -0.83 0.38; Si -1.86 1.14 -2.83"}, "hops": [{"top_eV": 0.45, "neighbours_at_the_top_Å": "O 2.39", "next_site_eV": 0.24, "neighbours_there_Å": "O 2.38", "guest_moves_Å": 5.8, "film's_largest_move_Å": 0.2, "lesser_sites_passed": 2}, {"top_eV": 0.98, "neighbours_at_the_top_Å": "O 2.37", "next_site_eV": 0.09, "neighbours_there_Å": "none (the nearest is O at 2.52)", "guest_moves_Å": 6.6, "film's_largest_move_Å": 0.2}], "film's_bonds_changed_at_the_end": "none", "lasting_change_in_the_film_eV": 0.0}}, "cell 2": {"search": "191 pulls and 6 bands met 27 sites and 7 converged saddles, in 4,761 force calls, of which the last 3,730 gained little or nothing.", "barrier_eV": {"r²SCAN": 0.78, "r²SCAN+rVV10": 0.76, "PBEsol": 0.63, "HSE06": 0.83, "DD-PBE0": 0.87}, "r²SCAN": {"lowest_site": {"film's_bonds_changed": "none", "neighbours_Å": "none (the nearest is F at 2.49)", "guest's_Bader_charge_e": 0.92, "cell's_moment_μB": 0, "lowest_empty_level": {"over_the_film's_valence_edge_eV": 4.81, "share_on_the_guest": 0.64}, "film's_strain_energy_eV": 0.27, "atoms_within_3.6_Å_of_the_guest_xyz": "F 0.35 -0.89 2.30; O -1.08 -2.24 -0.57; F 2.22 -1.32 0.36; O -1.29 2.59 1.06; O -3.21 0.45 -0.07; O -0.16 -1.51 -2.90; O -2.56 -1.61 1.47; Si -0.34 -2.78 -1.94; Si -3.30 -0.18 1.43"}, "highest_top": {"distance_from_the_lowest_site_Å": 5.1, "film's_bonds_changed_since_then": "none", "neighbours_Å": "O 2.35", "guest's_Bader_charge_e": 0.88, "cell's_moment_μB": 0, "highest_filled_level": {"over_the_film's_valence_edge_eV": -0.55, "share_on_the_guest": 0.5}, "lowest_empty_level": {"over_the_film's_valence_edge_eV": 4.62, "share_on_the_guest": 0.67}, "film's_strain_energy_eV": 0.58, "atoms_within_3.6_Å_of_the_guest_xyz": "O -0.64 -0.13 2.25; F 2.54 -0.33 -0.30; O -1.90 1.57 0.89; O 1.08 -0.61 -2.32; Si -2.17 0.38 1.94; Si 2.55 -0.12 -1.88; O -2.92 -0.84 1.20; O -1.15 2.79 -1.27; O -0.08 -2.61 2.02; Si -0.14 -1.44 3.12; Si -2.45 2.41 -0.39"}, "hops": [{"top_eV": 0.28, "neighbours_at_the_top_Å": "O 2.48", "next_site_eV": 0.15, "neighbours_there_Å": "O 2.43", "guest_moves_Å": 3.7, "film's_largest_move_Å": 0.1, "lesser_sites_passed": 1}, {"top_eV": 0.78, "neighbours_at_the_top_Å": "O 2.35", "next_site_eV": 0.34, "neighbours_there_Å": "none (the nearest is O at 2.66)", "guest_moves_Å": 4.4, "film's_largest_move_Å": 0.2}, {"top_eV": 0.45, "neighbours_at_the_top_Å": "none (the nearest is O at 2.49)", "next_site_eV": 0.34, "neighbours_there_Å": "O 2.43", "guest_moves_Å": 2.4, "film's_largest_move_Å": 0.1}, {"top_eV": 0.55, "neighbours_at_the_top_Å": "O 2.42", "next_site_eV": 0.16, "neighbours_there_Å": "O 2.46", "guest_moves_Å": 5.8, "film's_largest_move_Å": 0.3}], "film's_bonds_changed_at_the_end": "none", "lasting_change_in_the_film_eV": 0.0}}, "cell 3": {"search": "192 pulls and 5 bands met 24 sites and 8 converged saddles, in 4,770 force calls, of which the last 3,954 gained little or nothing.", "barrier_eV": {"r²SCAN": 0.66, "r²SCAN+rVV10": 0.66, "PBEsol": 0.54, "HSE06": 0.72, "DD-PBE0": 0.75}, "r²SCAN": {"lowest_site": {"film's_bonds_changed": "none", "neighbours_Å": "none (the nearest is O at 2.53)", "guest's_Bader_charge_e": 0.89, "cell's_moment_μB": 0, "lowest_empty_level": {"over_the_film's_valence_edge_eV": 4.47, "share_on_the_guest": 0.68}, "film's_strain_energy_eV": 0.29, "atoms_within_3.6_Å_of_the_guest_xyz": "O 1.03 -0.91 2.13; O 1.03 0.32 -2.41; O 1.65 -2.08 -0.01; O -2.59 1.35 -1.33; O -2.38 -1.29 -1.74; Si 1.97 -2.13 1.59; O -1.03 2.22 2.35; O 3.20 0.94 -0.96; Si -2.62 0.15 -2.43"}, "highest_top": {"distance_from_the_lowest_site_Å": 12.2, "film's_bonds_changed_since_then": "none", "neighbours_Å": "none (the nearest is F at 2.41)", "guest's_Bader_charge_e": 0.9, "cell's_moment_μB": 0, "highest_filled_level": {"over_the_film's_valence_edge_eV": -0.4, "share_on_the_guest": 0.57}, "lowest_empty_level": {"over_the_film's_valence_edge_eV": 5.18, "share_on_the_guest": 0.57}, "film's_strain_energy_eV": 0.64, "atoms_within_3.6_Å_of_the_guest_xyz": "F -1.38 0.06 -1.98; F -0.91 -0.35 2.27; O 1.86 1.17 1.32; O 0.70 -2.17 -1.21; O 2.48 -0.36 -0.65; O -1.56 -2.83 -0.12; Si 2.30 -1.85 -1.34; Si 3.15 0.53 0.55; Si -2.62 1.00 -1.64; O -2.06 2.37 -1.00; O 0.15 3.13 1.49; Si 1.22 2.27 2.33; Si -0.56 -3.22 -1.32"}, "hops": [{"top_eV": 0.24, "neighbours_at_the_top_Å": "none (the nearest is O at 2.68)", "next_site_eV": 0.02, "neighbours_there_Å": "O 2.38, O 2.47", "guest_moves_Å": 5.0, "film's_largest_move_Å": 0.3}, {"top_eV": 0.21, "neighbours_at_the_top_Å": "O 2.34", "next_site_eV": 0.04, "neighbours_there_Å": "O 2.34, O 2.43", "guest_moves_Å": 5.5, "film's_largest_move_Å": 0.3, "lesser_sites_passed": 1}, {"top_eV": 0.53, "neighbours_at_the_top_Å": "O 2.43, O 2.45", "next_site_eV": 0.41, "neighbours_there_Å": "O 2.38", "guest_moves_Å": 4.6, "film's_largest_move_Å": 0.3, "lesser_sites_passed": 1}, {"top_eV": 0.66, "neighbours_at_the_top_Å": "none (the nearest is F at 2.41)", "next_site_eV": 0.13, "neighbours_there_Å": "O 2.46", "guest_moves_Å": 4.9, "film's_largest_move_Å": 0.3, "lesser_sites_passed": 3}], "film's_bonds_changed_at_the_end": "none", "lasting_change_in_the_film_eV": 0.0}}}, "doubts": ["Some of these results are doubtful; see the notes after them."], "notes_on_the_results": {"doubts": ["In cell 3 a clearly lower chain also goes 10 Å, but was followed only as far as a shallow site, so the barrier may be too high."]}, "run_times": ["further relaxations at one charge, in r²SCAN at the searches' cutoff, in our DFT code, 3 runs (113 atoms): 1,188 to 2,633 s each on 8 vCPUs (AMD EPYC, Intel Xeon).", "a stretch of the search for hops, in r²SCAN at the searches' cutoff, in our DFT code, 6 runs (113 atoms): 445 to 7,788 s each on 16 vCPUs (AMD EPYC, Intel Xeon).", "single points in r²SCAN, with the search for lower states, in our DFT code, 8 runs (112 to 113 atoms): 81 to 718 s each on 8 vCPUs (AMD EPYC, Intel Xeon).", "single points in r²SCAN, then r²SCAN+rVV10, then PBEsol, with the search for lower states, in our DFT code, 7 runs (113 atoms): 72 to 221 s each on 8 vCPUs (AMD EPYC, Intel Xeon).", "single points in HSE06, then DD-PBE0, with the search for lower states, in our DFT code, 3 runs (113 atoms): 146 to 353 s each on 16 vCPUs (AMD EPYC, Intel Xeon).", "relaxations of the film with the guest taken out, in r²SCAN at the searches' cutoff, in our DFT code, 3 runs (112 atoms): 98 to 194 s each on 4 vCPUs (AMD EPYC, Intel Xeon).", "single points in HSE06, then DD-PBE0, with the search for lower states, in our DFT code, 4 runs (113 atoms): 16 to 25 s each on one H100."]}